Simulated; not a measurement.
{"formula": "Y2BiSe", "space_group": "R-3m", "property": "Bader charges", "method": {"name": "r²SCAN+rVV10, with Bader's analysis of the density", "program": "our DFT code", "known_error": "In our tests on over 100 crystals, our DFT code's and VASP's mean charges of an element differed by 0.01 e in the median, and by about 0.3 e at most, in perchlorates, where our DFT code's match a calculation with all the electrons."}, "notes": ["A Bader charge is not an oxidation state: in a salt it's usually smaller, and in an alloy it also counts how the atoms share the space.", "Our own script averages the atoms' charges, and gives any maximum of the density on a bond between two like atoms of a non-metal or metalloid to those atoms.", "Electrons between the atoms, as in an electride, count as an atom's unless the density has a maximum there.", "The values leave out spin–orbit coupling."], "structure": {"cell": {"a": 4.253, "c": 20.88}, "sites": [["Y", "6c", 0, 0, 0.2437], ["Bi", "3a", 0, 0, 0], ["Se", "3b", 0, 0, 0.5]], "relaxed_in": "r²SCAN+rVV10", "starting_structure": "a calculated one from the Alexandria database"}, "values": {"mean_charges_e": {"Y": 1.69, "Bi": -1.74, "Se": -1.65}, "mean_basin_volumes_Å3": {"Y": 16.8, "Bi": 42.0, "Se": 33.4}}, "ground_state": {"method": "r²SCAN+rVV10", "program": "our DFT code", "energy_above_hull_meV_per_atom": 25, "magnetic_order": "none"}, "run_times": {"this_property": ["Our DFT code, r²SCAN+rVV10 single point with Bader charges (4 atoms, 2,048 k-points): 20 s on 4 vCPUs (AMD EPYC)."]}}